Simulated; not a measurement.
{"formula": "CdSe", "space_group": "P6_3mc", "property": "point defect", "of": {"defect": "Br on Se's site"}, "method": {"name": "r²SCAN+rVV10 supercell at one k-point, searched from several starting structures in PBEsol, corrected for its size, and set against HSE06's band edges, with the energies of the states that are stable or nearly so from a larger supercell of 96 atoms", "program": "VASP 6.6.1, with our DFT code for the band edges and the permittivity, and pydefect 0.10.1 for the correction", "known_error": "Twenty donors' levels were 0.15 eV from measured ones on average, but the seven deeper than 0.1 eV were 0.4 off and the worst 1.4; formation energies were 0.5 eV off for Schottky and Frenkel pairs, nearly all in halides, and a like calculation of neutral oxygen vacancies was 0.8 eV off; those tests had no larger supercell."}, "notes": ["Charges from +1 to −1 were calculated, in a supercell of 48 atoms whose images lie 11.1 Å apart. There, at one mean-value k-point, away from Γ, VASP relaxed eight defect structures with PBEsol, and then, with r²SCAN+rVV10, the best at each charge that the defect held. A relaxation stops, often at its first step in the second functional, once it is predicted to gain under 4 meV more in the first or 8 meV in the second, and that gain is counted. One that runs out of steps may have up to 50 meV left. The size correction (after Kumagai and Oba) uses a static permittivity of 9.4 to 9.9 by axis.", "A DX centre isn't ruled out, since the search has missed that deep state of charge −1 in other such donors. Only the nearest neighbours are listed, so longer bonds may be left out."], "caution": "The crystal's structure or ground state is in some doubt; see the notes after the results.", "values": {"host_band_gap_eV": 1.58, "stable_charges": [1, 0], "transition_levels": [{"charges": "+1/0", "above_valence_band_eV": 1.57, "below_conduction_band_eV": 0.02, "kind": "shallow donor"}], "formation_energy_with_fermi_level_at_valence_band_top_eV": {"+1": -1.01, "0": 0.56}, "formation_energy_with_fermi_level_in_mid_gap_eV": -0.22, "growth_for_these_energies": {"favours_the_defect": "most", "chemical_potentials_from_elements_at_0_K_eV": {"Br": -1.57, "Se": -1.45}, "in_equilibrium_with": ["elemental Cd", "solid CdBr₂ from the Materials Project"]}}, "structure": {"cell": {"a": 4.317, "c": 7.042}, "sites": [["Cd", "2b", "1/3", "2/3", 0], ["Se", "2b", "1/3", "2/3", 0.3757]], "relaxed_in": "r²SCAN+rVV10", "starting_structure": "a measured one from the Crystallography Open Database"}, "ground_state": {"method": "r²SCAN+rVV10", "program": "our DFT code", "energy_above_hull_meV_per_atom": 0, "magnetic_order": "none"}, "notes_on_the_results": {"notes": ["Aligned by the mean electrostatic potential, HSE06's valence-band top lies 0.27 eV below r²SCAN+rVV10's, and its conduction-band bottom 0.24 eV above r²SCAN+rVV10's, whose gap is 1.07 eV with the supercell's settings. Unless it is said below, a deep level stays put while those edges move, so its depth changes by that edge's shift.", "With r²SCAN+rVV10, VASP also relaxed the states that are stable or nearly so in a larger supercell, of 96 atoms whose images lie 14.1 Å apart, and corrected them likewise. That changed their energies by 0.00 eV at +1. The results include those changes, while the structures and any other state's energy are the first cell's. Counting from the valence-band top, the first cell alone gave (+1/0) shallow, about 0.017 eV from the conduction-band bottom by a hydrogen-like model.", "The level (+1/0) is shallow: no deeper state of its electron was found by a search that began in PBEsol, and a hydrogen-like model with a calculated band mass of 0.11 free-electron masses binds it by roughly 0.017 eV.", "At a charge of +1, it has 4 Cd at 2.85 to 2.89 Å, where Se had 4 Cd at 2.64 Å.", "Br₂ is taken as no richer than at 1000 K and 1 bar, and all else is at 0 K. With the Fermi level less than 1.01 eV above the valence-band top its energy is below zero, so it would form until it had pushed the Fermi level back.", "The remaining notes are on the crystal's structure and ground state.", "At its size, the gap in r²SCAN+rVV10 is typically 20 to 40% too narrow, by our tests, and can be under half the real one."]}, "run_times": {"this_property": ["Our DFT code, r²SCAN single point, 2 runs (4 atoms): 6 s (108 k-points) and 7 s (486 k-points) on 4 vCPUs (AMD EPYC).", "Our DFT code, r²SCAN single point with band energies, 3 runs (4 atoms): from 5 s (108 k-points, bands at 3 k-points) to 8 s (108 k-points, bands at 64 k-points) on 4 vCPUs (AMD EPYC), summing to 20 s.", "Our DFT code, HSE06 single point (4 atoms, 196 k-points): 13 s on 16 vCPUs (AMD EPYC).", "Our DFT code, r²SCAN DFPT Γ-point phonons, permittivity and Born charges with their ground state (4 atoms, 245 k-points, 700-point k-mesh for the density and further k-points of its own for the field's response): 83 s on 4 vCPUs (AMD EPYC).", "pydefect, finite-size charge corrections, 8 runs: 2 to 3 s each on 4 vCPUs, summing to 21 s.", "Its runs, timed or not, include those on the perfect crystal, and any on an element, but not those behind its hull of competing phases."]}}